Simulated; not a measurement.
{"formula": "Ba3In2Ga3", "space_group": "P6_3/mmc", "property": "relaxed structure and formation energy", "method": {"name": "r²SCAN", "program": "dft", "known_error": "On alloys and other crystals with few anions or none in our tests, it missed measured formation enthalpies by 0.05 eV per atom and volumes by 1.5% on average. Its competing phases and elements may have used any of our builds. Put on one zero, their energies agreed within 0.13 meV per atom in nine of ten, but about one magnetic run in fifty ended in another state."}, "notes": ["The hull is built from a list of measured and predicted phases of these elements, in the same method. Most of those were relaxed by a learned potential and then loosely by DFT, which in a few left the potential's cell as it was.", "The states at the Fermi level are averaged over about 0.1 eV.", "A label such as Ba1 counts that element's sites, in the structure's order.", "The formation energy is relative to bcc Ba, tetragonal In and α-Ga.", "Our list of phases has no other structure of this formula, so none was compared."], "structure": {"cell": {"a": 6.373, "c": 13.906}, "sites": [["Ba", "2a", 0, 0, 0], ["Ba", "4f", "1/3", "2/3", 0.1251], ["In", "4f", "1/3", "2/3", 0.6261], ["Ga", "6h", 0.8673, 0.7346, 0.25]], "relaxed_in": "r²SCAN", "before_relaxation": {"source": "a calculated one, made by putting other elements into a structure from the Materials Project or the Crystallography Open Database and relaxing it with the learned potential PET-OMat", "space_group": "P6_3/mmc", "cell": {"a": 6.177, "c": 15.036}, "sites": [["Ba", "2a", 0, 0, 0], ["Ba", "4f", "1/3", "2/3", 0.131], ["In", "4f", "1/3", "2/3", 0.6078], ["Ga", "6h", 0.8513, 0.7026, 0.25]]}}, "values": {"formation_energy_eV_per_atom": -0.543, "energy_above_hull_meV_per_atom": 50, "cohesive_energy_eV_per_atom": 2.97, "band_gap_eV": 0.0, "states_at_fermi_level_per_eV_per_atom": 0.4, "unenhanced_sommerfeld_coefficient_mJ_per_K2_per_mol_of_atoms": 0.95, "density_g_per_cm3": 5.78, "volume_Å3_per_atom": 30.57, "magnetic_order": "none", "dimensions_of_bonding": 3, "is_polar": false, "nearest_neighbours_Å": {"Ga–Ga": 2.54, "In–Ga": 2.81, "Ba–Ba": 3.47, "Ba–Ga": 3.65}, "neighbours": {"Ba1": "6 Ga at 3.77 Å, 6 Ba at 4.07 Å and 6 In at 4.08 Å", "Ba2": "4 Ba (1 at 3.47 and 3 at 4.07 Å), 4 In (1 at 3.49 and 3 at 3.68 Å) and 6 Ga at 3.65 Å", "In": "3 Ga at 2.81 Å, 1 In at 3.45 Å and 7 Ba (1 at 3.49, 3 at 3.68 and 3 at 4.08 Å)", "Ga": "2 Ga at 2.54 Å (60° apart), 2 In at 2.81 Å and 6 Ba (4 at 3.65 and 2 at 3.77 Å)"}, "lowest_mixture_of_other_formulas": [{"formula": "BaGa2", "space_group": "P6/mmm", "share_of_atoms": 0.562, "formation_energy_eV_per_atom": -0.577, "structure_is_from": "the Materials Project"}, {"formula": "BaIn", "space_group": "Cmcm", "share_of_atoms": 0.25, "formation_energy_eV_per_atom": -0.579, "structure_is_from": "the Materials Project"}, {"formula": "BaIn2", "space_group": "Imma", "share_of_atoms": 0.188, "formation_energy_eV_per_atom": -0.655, "structure_is_from": "the Materials Project"}], "energy_above_that_mixture_meV_per_atom": 50}, "notes_on_the_results": {"notes": ["DFT reaches this structure both by itself and after a learned potential has taken the relaxation's first steps. No distortion of lower symmetry was looked for, except any that an order of spins or orbitals brings, so the crystal may be unstable against one.", "No moments survive from a start with parallel spins."]}, "run_times": {"relaxation_and_ground_state": ["The learned potential PET-MAD, first guess at the structure, which DFT may not use (16 atoms): 10 s on 4 vCPUs (AMD EPYC).", "r²SCAN single point, 3 runs (16 atoms): from 16 s (108 k-points, light settings) to 27 s (32 k-points, spin-polarised) on 4 vCPUs (AMD EPYC), summing to 67 s.", "r²SCAN single point, 2 runs (16 atoms): 8 s (256 k-points) and 8 s (108 k-points, spin-polarised, light settings) on 16 vCPUs (AMD EPYC).", "r²SCAN relaxation, 2 runs (16 atoms): 11 s (50 k-points, 6 steps) and 12 s (108 k-points, 5 steps) on 16 vCPUs (AMD EPYC).", "r²SCAN single point with band energies (16 atoms, 108 k-points, bands at 72 k-points): 20 s on 16 vCPUs (AMD EPYC).", "Together these used 21 vCPU-minutes."]}}